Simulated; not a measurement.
{"material": "amorphous Si₃N₄", "defect": "interstitial K", "method": "These results are calculated by density functional theory, in the hybrid HSE06 unless a key names another functional. The film is modelled by 6 periodic cells, with no surface, which were chosen from 32 for a low energy, a wide gap and few dangling bonds. First learned NEP potentials quenched them from the melt at about 20 K/ps and a chosen density, with springs against gas molecules, and the learned PET-MAD-S 1.6 annealed those. r²SCAN then aged each by keeping whichever of over 100 local disturbances lowered it, and r²SCAN+rVV10 relaxed it to zero stress. Plain r²SCAN then relaxed its atoms once more. Each site is a random hollow of a cell. The film only relaxes about the defect, and isn't melted or annealed with it, so an impurity that was there during growth may be bonded otherwise. The search can move the defect by a bond or more, and to another place at each charge. Our plane-wave PAW DFT code relaxed each charge at fixed volume and spin, first in r²SCAN (500 eV) from distorted starts and from the neighbouring charges' structures, and then in HSE06 (450 eV) from the best of those, at Γ. Spin–orbit coupling and zero-point motion are left out. Charged cells have Kumagai and Oba's correction, and vertical levels that of Gake et al., both in our own code, with the film's dielectric constants from perturbation theory in r²SCAN, at Γ in one to three of its cells.", "known_error": "In our tests, mostly on vacancies, H and main-group guests in oxides and nitrides, a site's thermodynamic level in HSE06 moved by 0.05 eV in VASP at the same structures (root mean square), by 0.2 in a cell four times as large, and by 0.2 with 60% more starts, which moved a mean of six sites by 0.1. Most hardly moved, and a few by 1 eV or more. Those starts moved HSE06's vertical levels by 0.4 eV, and formation energies in both HSE06 and r²SCAN by 0.2, apart from two sites in Si₃N₄. Where we compared them, HSE06's gaps of such cells lay from about 1.5 eV under measured ones (SiO₂ and AlN) to about 1 over (Nb₂O₅), so whether a level near an edge is in a real film's gap isn't settled.", "check_against_measurements": "We found no measured level of an identified defect in an amorphous nitride. In HSE06, eleven vertical levels in amorphous oxides were 0.9 eV from measured absorption, photoemission and detrapping energies (root mean square), which misses our bar of 0.6, though an absorption also has the attraction that these leave out. The error in a change was 1.2 eV, against 2.1 for predicting none. HSE06's thermodynamic levels in two silicate glasses failed against redox potentials in melts: under 80% of pairs were in order, and changes were worse than predicting none. A melt compensates each charge and these cells don't, and the errors follow the defect's charge, by about 1 eV for each unit.", "definitions": "A level is the Fermi level at which two relaxed charges are equal in energy, whatever barrier lies between them. A vertical level keeps the atoms of its first charge, and has no attraction between electron and hole. Each method's edges are its own highest filled and lowest empty levels of the same cell with nothing added. They can be tail states, and they and the film's own traps can lie on the miscoordinated atoms that a fast quench leaves. U is the level at which a charge gains an electron less that at which it loses one. It is given only at sites where every carrier is on or beside the defect, and the spin on the K changes in both steps with no bond between anions made or broken, so its mean needn't be the difference of the mean levels. A carrier counts as spread if under about half of it lies in a sphere of 15 atoms' volume. So small a cell can't hold a shallow, hydrogen-like state. A state with no unpaired electron is spin-restricted. Each method has its own state of each charge, which is the lowest that it found, except that one with a spread carrier has to be 0.7 eV lower to count, and one with a carrier trapped elsewhere 0.5 eV. Charges that weren't tried can be lower, as the film itself can trap further carriers. A bond is any contact within 0.45 Å of the covalent radii's sum that no third atom bridges at over 80°. Formation energies have the Fermi level at the method's own valence edge, and exchange atoms with bcc K. They leave out what the glass itself gained, where undoing the defect shows a gain. If the K held all the change, its formal valence would be the charge. An atom's spin or share is that in its Voronoi cell.", "charges_tried": ["+1", "0"], "site": "3 of 6", "place_angstrom": [6.24, 4.75, 8.35], "the_host_cells_atoms_by_number_of_bonds_in_r2scan": {"N": {"2": 2, "3": 58, "4": 4}, "Si": {"4": 46, "5": 2}}, "structure_before_relaxing_made_from_the_r2scan_host": {"lattice_angstrom": [[10.363, -0.041, -0.136], [-0.044, 10.863, -0.003], [-0.137, -0.004, 10.615]], "positions_angstrom": {"N1": [3.04, 2.51, 8.43], "N2": [-0.09, 9.05, 1.24], "N3": [1.96, 9.87, 6.26], "N4": [-0.07, 11.38, 4.75], "N5": [0.28, 3.41, 8.57], "N6": [6.81, 1.57, 6.49], "N7": [0.49, 6.35, 8.91], "N8": [5.92, 7.85, 3.99], "N9": [4.31, 0.57, 6.84], "N10": [3.05, 3.86, 4.14], "N11": [4.93, 1.54, 4.39], "N12": [10.06, 4.34, 0.41], "N13": [9.51, 6.53, 1.94], "N14": [2.11, 1.58, 4.83], "N15": [7.26, 5.48, 0.38], "N16": [8.99, 7.84, 4.51], "N17": [4.69, 0.67, 9.92], "N18": [4.78, 9.0, 10.05], "N19": [0.64, 0.8, 7.42], "N20": [9.69, 5.72, 6.24], "N21": [2.15, 7.24, 5.91], "N22": [6.83, 2.34, 9.8], "N23": [4.6, 6.34, 0.4], "N24": [0.63, 3.12, 2.92], "N25": [9.13, 1.8, 0.97], "N26": [2.05, 4.66, 6.71], "N27": [8.69, 7.51, 9.84], "N28": [7.23, 5.23, 6.66], "N29": [8.1, 3.93, 2.38], "N30": [4.66, 8.51, 6.81], "N31": [4.69, 3.41, 6.43], "N32": [3.4, 6.92, 8.5], "N33": [0.88, 5.75, 4.14], "N34": [4.54, 5.79, 5.53], "N35": [4.69, 3.61, 0.44], "N36": [1.81, 2.39, 0.62], "N37": [10.05, 8.76, 7.19], "N38": [7.55, 8.2, 1.79], "N39": [2.55, 10.18, 0.77], "N40": [6.65, 3.65, 4.76], "N41": [8.69, -0.62, 2.88], "N42": [6.31, 1.79, 1.8], "N43": [3.6, 1.41, 2.37], "N44": [8.1, 1.71, 3.92], "N45": [7.56, 7.81, 6.54], "N46": [8.73, 0.95, 8.56], "N47": [0.87, 8.62, 3.64], "N48": [9.04, 2.95, 6.47], "N49": [3.75, 7.38, 2.89], "N50": [0.96, 0.48, 2.42], "N51": [7.62, 5.99, 4.08], "N52": [3.59, 9.48, 4.52], "N53": [2.67, 10.45, 8.66], "N54": [5.63, 10.14, 2.57], "N55": [8.56, 5.0, 8.76], "N56": [6.17, 7.05, 8.76], "N57": [2.23, 7.42, 0.35], "N58": [7.39, 10.55, 0.2], "N59": [5.56, 5.2, 2.7], "N60": [2.22, 4.71, 9.71], "N61": [8.18, 10.38, 5.86], "N62": [0.71, 9.08, 9.41], "N63": [2.53, 4.99, 1.76], "N64": [6.62, 9.94, 8.14], "Si65": [9.86, 1.98, 7.73], "Si66": [3.51, 10.14, 10.1], "Si67": [7.54, 6.21, 9.46], "Si68": [3.42, 2.16, 3.93], "Si69": [7.61, 0.29, 7.33], "Si70": [-0.07, 7.1, 3.56], "Si71": [3.61, 1.02, 8.36], "Si72": [1.25, 0.56, 5.87], "Si73": [4.93, 6.43, 3.76], "Si74": [6.28, 8.32, 7.52], "Si75": [5.98, 10.22, 9.72], "Si76": [1.0, 5.84, 5.91], "Si77": [5.22, 0.94, 2.8], "Si78": [3.81, 9.92, 6.21], "Si79": [7.52, 7.58, 3.44], "Si80": [2.05, 8.69, 4.9], "Si81": [8.7, 0.21, 4.36], "Si82": [7.75, 2.52, 5.39], "Si83": [1.98, 3.71, 8.28], "Si84": [2.07, 6.41, 9.5], "Si85": [8.74, 4.54, 7.14], "Si86": [10.15, 4.77, 9.37], "Si87": [2.92, 3.82, 0.46], "Si88": [9.01, 7.86, 0.9], "Si89": [2.27, 0.89, 1.43], "Si90": [0.0, 9.91, 2.71], "Si91": [6.99, 4.6, 3.44], "Si92": [5.61, 5.08, 0.93], "Si93": [0.8, 1.6, 3.7], "Si94": [5.21, 1.77, 6.05], "Si95": [1.71, 4.5, 3.22], "Si96": [7.26, 9.9, 1.81], "Si97": [1.07, 9.98, 7.97], "Si98": [3.63, 7.11, 6.8], "Si99": [0.2, 2.86, 1.2], "Si100": [5.88, 4.57, 6.0], "Si101": [3.42, 4.32, 5.73], "Si102": [7.94, 2.22, 2.23], "Si103": [5.66, 2.2, 0.15], "Si104": [3.22, 6.58, 1.46], "Si105": [8.75, 5.05, 1.27], "Si106": [8.83, 8.81, 6.04], "Si107": [4.71, 7.31, 9.63], "Si108": [1.38, 8.93, 0.37], "Si109": [10.0, 7.84, 8.69], "Si110": [8.15, 6.4, 5.68], "Si111": [8.03, 1.26, 10.16], "Si112": [4.7, 8.87, 3.36], "K113": [6.24, 4.75, 8.35]}}, "gap_in_hse06_ev": 4.19, "gap_in_r2scan_ev": 3.3, "levels": [{"charges": "+1/0", "above_valence_edge_in_hse06_ev": 2.54, "below_conduction_edge_in_hse06_ev": 1.64, "above_valence_edge_in_r2scan_ev": 1.87, "notes_on_hse06": ["Here a carrier lies mainly on the film's atoms beyond the defect's first neighbours at charge 0, in a trap that the film has anyway or that the defect made."]}], "states_in_hse06": [{"charge": "+1", "unpaired_electrons": 0, "lowest_of_the_charges_tried_at_fermi_levels": "below 2.54 eV", "formation_energy_in_r2scan_ev": -2.47, "correction_included_in_hse06_ev": 0.43, "bonds_of_the_added_K": "N at 2.58, N at 2.59, N at 2.64, N at 2.85, N at 2.91, N at 2.97, N at 3.13 Å", "unpaired_electrons_tried_in_either_method": [0], "starts": {"HSE06": 1, "r²SCAN": 7}, "largest_force_ev_per_angstrom": 0.018, "relaxed_positions_of_atoms_that_moved_over_0.15_angstrom": {"K113": [5.43, 4.19, 8.7]}}, {"charge": "0", "unpaired_electrons": 1, "carriers": "some trapped elsewhere in the film", "lowest_of_the_charges_tried_at_fermi_levels": "above 2.54 eV", "formation_energy_in_r2scan_ev": -0.59, "bonds_of_the_added_K": "N at 2.55, N at 2.64, N at 2.65, N at 2.85, N at 2.90, N at 2.94, N at 3.13 Å", "atoms_with_most_spin": [{"atom": "Si98", "spin": 0.53, "from_the_added_atom_angstrom": 3.8, "bonds": "N at 1.73, N at 1.78, N at 1.78 Å"}, {"atom": "N34", "spin": 0.12, "from_the_added_atom_angstrom": 3.8, "bonds": "Si at 1.72, Si at 1.73, Si at 1.79 Å"}, {"atom": "N32", "spin": 0.1, "from_the_added_atom_angstrom": 3.7, "bonds": "Si at 1.70, Si at 1.73, Si at 1.74 Å"}], "unpaired_electrons_tried_in_either_method": [1], "starts": {"HSE06": 2, "r²SCAN": 15}, "largest_force_ev_per_angstrom": 0.032, "relaxed_positions_of_atoms_that_moved_over_0.15_angstrom": {"N32": [3.25, 7.2, 8.73], "N34": [4.67, 5.63, 5.19], "N40": [6.72, 3.59, 4.64], "N57": [2.12, 7.39, 0.5], "Si98": [3.55, 7.11, 7.03], "Si100": [5.9, 4.56, 5.76], "K113": [5.42, 4.23, 8.65]}}]}